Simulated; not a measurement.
{"formula": "Eu2HoTaO6", "space_group": "P2_1/c", "property": "relaxed structure and formation energy", "method": {"name": "r²SCAN", "program": "Our DFT code, and our DFT code for spin–orbit coupling", "known_error": "On compounds of trivalent lanthanides with 4f in the core in our tests, it missed measured volumes by 1.5% and five formation enthalpies by 0.1 eV per atom on average. Its competing phases and elements may have used any of our builds. Put on one zero, their energies agreed within 0.13 meV per atom in nine of ten, but about one magnetic run in fifty ended in another state."}, "notes": ["A learned potential took the relaxation's first steps, and DFT finished it. No distortion of lower symmetry was looked for, except any that an order of spins or orbitals brings, so the crystal may be unstable against one.", "The values with spin–orbit coupling rest on a further run, with no atom moved and the spins started along c. All the others leave it out.", "The hull is built from a list of measured and predicted phases of these elements, in the same method. Most of those were relaxed by a learned potential and then loosely by DFT, which in a few left the potential's cell as it was.", "A label such as O1 counts that element's sites, in the structure's order.", "Ho is calculated as trivalent, with its 4f electrons held in the core, so their moment and levels are left out. Its PAW file is pslibrary's, regenerated with an added f projector that was set by agreement with VASP.", "With spin–orbit coupling a gap in r²SCAN is usually too narrow, so it needn't be nearer the real one than the gap without.", "r²SCAN can choose the wrong magnetic order, or give one to a crystal that really has none."], "caution": "Some of these results are doubtful; see the notes after them.", "structure": {"cell": {"a": 5.75, "b": 5.871, "c": 9.983, "beta": 124.93}, "sites": [["Eu", "4e", 0.2621, 0.0456, 0.7497], ["Ho", "2a", 0, 0, 0], ["Ta", "2d", 0.5, 0, 0.5], ["O", "4e", 0.1738, 0.0275, 0.2649], ["O", "4e", 0.2694, 0.6962, 0.0464], ["O", "4e", 0.3582, 0.2233, 0.0509]], "relaxed_in": "r²SCAN", "before_relaxation": {"source": "a calculated one from the Materials Project", "space_group": "P2_1/c", "cell": {"a": 5.793, "b": 5.902, "c": 10.07, "beta": 125}, "sites": [["Eu", "4e", 0.2623, 0.0428, 0.7494], ["Ho", "2a", 0, 0, 0], ["Ta", "2d", 0.5, 0, 0.5], ["O", "4e", 0.1718, 0.0282, 0.2646], ["O", "4e", 0.2693, 0.6956, 0.0468], ["O", "4e", 0.3601, 0.222, 0.0518]]}}, "values": {"formation_energy_eV_per_atom": -3.463, "energy_above_hull_meV_per_atom": 0, "band_gap_eV": 0.58, "gap_is_direct": false, "least_direct_gap_eV": 0.61, "density_g_per_cm3": 8.96, "volume_Å3_per_atom": 13.82, "magnetic_order_without_the_4f_moments_of_Ho": "antiferromagnetic", "kind_of_order_is_decided_in_this_method": true, "net_moment_without_the_4f_moments_of_Ho_μB_per_formula_unit": 0.0, "formation_energy_with_spin_orbit_eV_per_atom": -3.461, "band_gap_with_spin_orbit_eV": 0.3, "dimensions_of_bonding": 3, "is_polar": false, "nearest_neighbours_Å": {"Ta–O": 2.0, "Ho–O": 2.23, "Eu–O": 2.46}, "neighbours": {"Eu": "8 O at 2.46 to 2.92 Å [2 more O at 3.36 to 3.42 Å]", "Ho": "6 O (4 at 2.23 and 2 at 2.24 Å) [HoO₆ octahedron]", "Ta": "6 O (4 at 2.00 and 2 at 2.01 Å) [TaO₆ octahedron]", "O1": "1 Ta at 2.00 Å, 1 Ho at 2.23 Å and 2 Eu at 2.46 and 2.58 Å", "O2": "1 Ta at 2.00 Å, 1 Ho at 2.23 Å and 3 Eu (1 at 2.50, 1 at 2.72 and 1 at 2.92 Å)", "O3": "1 Ta at 2.01 Å, 1 Ho at 2.24 Å and 3 Eu (1 at 2.50, 1 at 2.71 and 1 at 2.92 Å)"}, "shortest_distances_of_other_pairs_Å": {"Eu–Ho": 3.36, "Eu–Ta": 3.36}, "lowest_mixture_of_other_formulas": [{"formula": "Eu3TaO6", "space_group": "R-3", "share_of_atoms": 0.5, "formation_energy_eV_per_atom": -3.33, "structure_is_by_analogy": true}, {"formula": "Ho2O3", "space_group": "Ia-3", "share_of_atoms": 0.25, "formation_energy_eV_per_atom": -3.938, "structure_is_from": "the Materials Project"}, {"formula": "Eu5Ta4O15", "space_group": "P-3c1", "share_of_atoms": 0.24, "formation_energy_eV_per_atom": -3.304, "structure_is_by_analogy": true}, {"formula": "Ta", "space_group": "P-42_1m", "share_of_atoms": 0.01, "formation_energy_eV_per_atom": -0.01, "lies_below_the_elements_reference": true, "structure_is_from": "the Materials Project"}], "energy_above_that_mixture_meV_per_atom": -21}, "notes_on_the_results": {"notes": ["Through its 8 O, Eu shares faces with 1 Ho and 1 Ta, edges with 4 Eu, 2 Ho and 2 Ta, and corners with 6 Eu, 1 Ho and 1 Ta. Through its 6 O, Ho shares faces with 2 Eu, edges with 4 Eu, and corners with 2 Eu and 6 Ta. Through its 6 O, Ta shares faces with 2 Eu, edges with 4 Eu, and corners with 2 Eu and 6 Ho.", "The formation energy is relative to distorted bcc Eu (antiferromagnetic in r²SCAN), hcp Ho (with weak ferromagnetic 5d moments in r²SCAN; another order or stacking of that metal may lie slightly lower), bcc Ta and O₂ molecules.", "Learned potentials relaxed some other structures of this formula and put them higher, and DFT didn't calculate them, so one may still be lower. The nearest are in space groups I4/m and Fm-3m, and are estimated to lie about 10 and 60 meV per atom higher.", "The relaxed crystal is itself among the listed phases, one from the Materials Project, and the Materials Project or the COD lists a sample in its space group.", "Formation energies here have false steps from one lanthanide to the next. In our tests against measurement, and relative to La₂O₃, the sesquioxides in plain r²SCAN are bound too weakly by 0.4 eV for each Pr, 0.25 for Nd and 0.1 for Sm, and too strongly for Tb to Tm. The steps are smaller in alloys. The energy above the hull mostly cancels these steps. r²SCAN can make the volume of a compound of divalent Eu 5% too small. These calculations overstate the lanthanides' contraction. In our r²SCAN tests against measured cells, insulators' volumes were typically 2% too large with Pr or Nd and 1 to 2% too small with Dy to Tm, against 0.5% too large with Y, La or Lu.", "Going by its formulas, the lowest mixture of competing phases holds more trivalent Eu than the crystal does. r²SCAN binds that ion too weakly, and so puts the crystal too low against that mixture.", "The band gap is indirect, from the zone-boundary point k = (0, 0.5, 0.5) to Γ. The least direct gap lies at Γ. r²SCAN puts europium's filled 4f states too high, so the real gap may be much wider than r²SCAN's. Here k is in the reciprocal axes of the conventional cell.", "The earlier builds can't add it with PAW files that hold 4f electrons in the core. The two runs' gaps are 0.31 eV with the coupling and 0.58 eV without it, and the gap that is given adds that change to the ground state's own."]}, "run_times": {"relaxation_and_ground_state": ["The learned potential PET-OMat, first guess at the structure, which DFT may not use (20 atoms): 13 s on 4 vCPUs (AMD EPYC).", "Our DFT code, r²SCAN single point, 5 runs (20 atoms, spin-polarised): from 24 s to 34 s (both of those: 48 k-points, light settings) on 4 vCPUs (AMD EPYC), summing to 2.4 min.", "Our DFT code, r²SCAN single point, 15 runs (spin-polarised): from 11 s (20 atoms, 64 k-points, light settings) to 55 s (20 atoms, 150 k-points) on 16 vCPUs (AMD EPYC), summing to 6.2 min.", "Our DFT code, r²SCAN relaxation (20 atoms, 72 k-points, spin-polarised, 5 steps): 29 s on 16 vCPUs (AMD EPYC).", "Our DFT code, r²SCAN single point with band energies, 2 runs (20 atoms, 150 k-points, spin-polarised): 46 s (bands at 26 k-points) and 80 s (bands at 161 k-points) on 16 vCPUs (AMD EPYC).", "Our DFT code, r²SCAN single point with band energies (20 atoms, 48 k-points, bands at 14 k-points, spin-polarised): 35 s on 16 vCPUs (Intel Xeon).", "Our DFT code, r²SCAN+SOC single point with band energies (20 atoms, 48 k-points, bands at 14 k-points, with a search for the band edges over many further k-points): 3.8 min on 16 vCPUs (Intel Xeon).", "Together these used 3.7 vCPU-hours."]}}